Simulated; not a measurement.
{"film": "amorphous In–Zn oxide (In:Zn = 1:5)", "defect": "one H in an oxygen vacancy", "method": "Plane-wave PAW DFT in VASP 6.6.1, with the potentials In_d, Ga_d_GW, Zn, O and H, at 450 eV, in a periodic amorphous cell of about 72 metal atoms, made self-consistent at the one k-point (¼, ¼, ¼). Each run begins with a rough one in PBEsol, which in a charged cell gives a BRMIX warning, as it starts from neutral atoms. Every run is a single point at a structure that r²SCAN relaxed in our DFT code, in a cell that a learned potential had quenched. A defect's structure is a minimum from a search about one site. It needn't be the lowest there, nor its charge the stable one. The cell has one defect for about 100 O, and a uniform background cancels any charge. Its O are matched to the perfect film's by the least movement, which also names any vacant site, and a distance from the defect is from the nearest of that site and its H. r²SCAN and LAK are meta-GGAs, and HSE06 is a screened hybrid. A shift is a core electron's binding energy, as XPS sees it, less its element's mean in the perfect cell. An initial-state shift has no hole, and is that of the depth of r²SCAN's 1s level, for the metals too. A shift with the hole comes from the cost in total energy of taking an electron from one atom's O 1s, In 3d, Ga 2p or Zn 2p shell and out of the cell, while the valence electrons relax, without spin, and the atoms and the other core electrons are held. That cost less the 1s level's depth is set against its mean over eight O, or two atoms of that metal, drawn at random from the perfect cell, and the difference is added to the initial-state shift. A defect's cell is aligned with the perfect one on the levels of the half of the atoms that lie furthest from the defect. The atoms described are any hydroxyl's O, the nearest metal to any H on metal and, where electrons are trapped, the nearby metal or pair of metals whose spheres gain most s electrons in r²SCAN. Beside an H, those must also match the metals that hold the electrons in our DFT code. If that leaves no O or no metal, the most changed one is added, which is that within 4 Å whose 1s level the defect moves most, up or down. In, Ga and Zn count as bonded to O within 2.65, 2.35 and 2.5 Å, and to H within 2.45, 2.2 and 2.25, and H to O within 1.3.", "film's_making": "The film is modelled by 6 cubic, periodic and stoichiometric cells of 150 atoms, with no surface and no hydrogen of their own. A learned potential cooled each from a melt, at 30 K/ps from 1,900 to 700 K, at no pressure. Most compositions were cooled more slowly, but those like this one then tend to crystallise. 2 more of this film's cells were dropped for beginning to crystallise. r²SCAN relaxed the cells to zero pressure, though a cube keeps a shear stress of about 1 GPa, and aged them: it put a vacancy (neutral, and +2) or a proton at each O, or a hydride beside each metal atom, relaxed, undid that and relaxed again, and kept any form that was over 0.04 eV lower with no O–O or metal–metal bond. A wider search can still find lower ones. A sputtered or ALD film isn't made so, and its structure may differ.", "known_errors": "An initial-state shift can have the wrong sign beside a defect: in our first 450 or so defects, r²SCAN's hole added 0.4 to 1.0 eV at a hydroxyl, and took 0.3 to 1.0 eV from a metal with trapped electrons, 0.2 ± 0.1 from a hydride's metal and 0.1 ± 0.2 from an O beside a vacancy. Beside a charged defect that was alone, with no free carriers, the shifts would be roughly 0.2 eV higher for each positive charge and lower for each negative one, which can be 100% of them, and that isn't added. The few drawn atoms leave the zero of the shifts with a hole unsure by about 0.04 eV, or 8% of a shift of 0.5 eV. In five defects' cells, a cutoff of 600 eV or four k-points moved r²SCAN's shifts by at most 0.01 eV, or 2% of their mean size. Between gases, such shifts were within about 5% of those of PySCF with all electrons, though each metal had only two or three gases. No larger cell was tried, and no second code has repeated a film.", "lab_check": "Against hydroxyls' measured O 1s shifts in eight crystalline hydroxides and oxyhydroxides, r²SCAN's were 14% (0.16 eV) off on average, mostly too small, which passes our bar of 25%. LAK's and HSE06's were 12% off. In amorphous InGaZnO₄, ZnGa₂O₄ and ZnAl₂O₄, seven separations of O 1s from a metal's line, less the same in that metal's own oxide, were 92% (0.23 eV) off in r²SCAN, which misses that bar, though the sources themselves scatter by 0.1 to 0.3 eV. The shifts of metal–metal bonds in GaSe and InSe had the right sign and were 33% too small, but are too few for a test. No shift at a vacancy or a hydride was checked.", "series": "XPS shifts: single H atoms in oxygen vacancies in amorphous In–Zn oxide (In:Zn = 1:5)", "cell": {"name": "cell 4, site 79", "atoms_with_no_defect": "In12 Zn60 O78", "side_Å": 12.29, "film's_density_g/cm³": 5.92}, "charge": "−1", "hydrogen_is": "H on metal", "metals_about_the_vacant_site_in_the_perfect_film": "InZn3", "atoms_within_4_Å_of_the_defect_or_described_below,_by_their_numbers_in_this_cell,_xyz_in_Å": "the vacant site: 0.29 0.34 0.13; H 149: 0.00 0.00 0.00; Zn 60: 1.99 -0.04 -0.13; Zn 16: -0.60 -0.84 1.46; Zn 61: -1.44 -0.41 -1.04; O 108: 1.98 -1.09 1.60; O 90: 1.85 0.44 -2.01; O 109: -2.50 -0.86 0.52; In 4: 1.81 2.40 1.10; O 84: -0.40 -2.69 1.05; O 105: -0.75 -1.78 -2.26; O 115: -2.15 1.25 -1.65; Zn 36: -1.82 2.54 0.11; O 104: -0.35 3.02 1.48; O 117: -1.21 0.37 2.87; Zn 25: -0.33 -3.09 -0.84; Zn 48: 0.55 -0.56 -3.16; Zn 30: -3.02 0.43 1.86; Zn 42: 1.57 -3.04 1.08; O 72: 1.64 1.72 3.19; O 129: 1.72 3.60 -0.76; Zn 27: -0.98 2.11 -2.92; Zn 43: 2.14 -0.24 3.36; O 86: 1.73 -3.25 -0.85", "about_this_form": ["A wider search in r²SCAN has since found a lower form at this site and charge.", "In r²SCAN this form's highest filled level lies over the conduction edge or within 0.3 eV of it, so in a larger cell the band may take its electrons.", "Its H is bonded as at charge +1, and metals nearby trap the two further electrons. Except in Ga-rich films with no In, such forms nearly always lie over their site's form at +1 in HSE06, even with the Fermi level at the conduction edge.", "The film doesn't go back once this defect is undone, so its changes include a lasting rearrangement."], "atoms": [{"line": "O 1s of atom 108", "is": "the most changed O within 4 Å", "neighbours_(and_how_many_O_each_metal_has)": "Zn at 1.97 Å (4 O), Zn at 2.01 Å (4 O), Zn at 2.02 Å (3 O), Zn at 2.06 Å (5 O)", "from_the_defect_Å": 2.65, "in_the_perfect_film": "Zn at 1.89 Å (4 O), Zn at 1.96 Å (4 O), Zn at 2.00 Å (5 O), Zn at 2.18 Å (5 O)", "moved_from_there_Å": 0.16, "initial-state_shift_in_r²SCAN_eV": 0.24, "of_which_the_change_from_the_perfect_film_eV": 0.44, "shift_with_the_hole_eV": {"r²SCAN": 0.08, "LAK": 0.07, "HSE06": 0.07}}, {"line": "Zn 2p of atom 16", "is": "the nearest metal to an H on metal", "neighbours": "O at 1.91, 1.96 and 2.13 Å; H at 1.79 Å; nearest metal Zn at 2.67 Å", "from_the_defect_Å": 1.79, "in_the_perfect_film": "O at 1.92, 1.99, 2.01 and 2.11 Å; nearest metal Zn at 2.73 Å", "moved_from_there_Å": 0.08, "initial-state_shift_in_r²SCAN_eV": 0.7, "of_which_the_change_from_the_perfect_film_eV": 0.62, "shift_with_the_hole_eV": {"r²SCAN": 0.52, "LAK": 0.52, "HSE06": 0.53}}, {"line": "In 3d of atom 4", "is": "a metal with a share of the trapped electrons", "neighbours": "O at 2.15, 2.20, 2.22 and 2.28 Å; nearest metal Zn at 2.74 Å", "from_the_defect_Å": 2.74, "in_the_perfect_film": "O at 2.13, 2.14, 2.14, 2.18 and 2.18 Å; nearest metal Zn at 2.95 Å", "moved_from_there_Å": 0.71, "s_electrons_gained_in_r²SCAN": 0.12, "initial-state_shift_in_r²SCAN_eV": 0.1, "of_which_the_change_from_the_perfect_film_eV": 0.03, "shift_with_the_hole_eV": {"r²SCAN": -0.39, "LAK": -0.43, "HSE06": -0.43}}], "other_atoms_within_4_Å": {"columns": "the atom (and its neighbours), its distance from the defect in Å, its initial-state shift in r²SCAN, and the change in that from the perfect film, in eV", "rows": ["Zn 60 (3 O and 1 H, was 5 O) 1.76 1.05 1.10", "Zn 61 (3 O and 1 H, was 4 O) 1.82 0.69 0.56", "O 90 (InZn3) 2.65 0.17 0.12", "O 109 (Zn4) 2.70 -0.14 0.05", "O 84 (Zn4) 2.92 -0.12 0.05", "O 105 (Zn4) 2.97 0.62 0.07", "O 115 (Zn4) 2.99 0.44 0.09", "Zn 36 (4 O) 3.05 0.51 0.26", "O 104 (In2Zn2) 3.07 0.38 0.16", "O 117 (In2Zn2) 3.12 0.41 0.13", "Zn 25 (4 O) 3.22 0.15 -0.04", "Zn 48 (4 O) 3.25 0.08 -0.06", "Zn 30 (4 O) 3.57 0.25 0.11", "Zn 42 (5 O) 3.59 -0.44 -0.07", "O 72 (In2Zn2) 3.62 0.15 0.03", "O 129 (In3Zn) 3.67 -0.11 0.00", "Zn 27 (4 O) 3.73 -0.14 -0.02", "Zn 43 (4 O) 3.76 0.36 0.25", "O 86 (Zn4) 3.78 -0.51 -0.37"]}, "initial-state_shifts_in_r²SCAN_of_the_cell's_77_O": {"mean_change_from_the_perfect_film_of_the_11_within_4_Å_eV": 0.07, "greatest_eV": {"here": 0.71, "at_the_same_sites_in_the_perfect_film": 0.67}, "number_over_+0.8_eV": {"here": 0, "at_the_same_sites_in_the_perfect_film": 0}}, "rough_addition_to_the_shifts_beside_the_defect_if_it_were_alone,_with_no_background_or_free_carriers,_as_a_point_charge_in_the_film's_calculated_static_permittivity_eV": -0.23, "mean_seconds_for_one_hole_on_16_vCPUs,_with_the_last_two_starting_from_r²SCAN's_orbitals": {"the start in PBEsol": 181, "r²SCAN": 279, "LAK": 366, "HSE06": 2107}, "run_times": ["r²SCAN ground state, with core levels and field gradients, in VASP, 2 runs (150 atoms): 481 to 608 s each on 16 vCPUs (AMD EPYC).", "single points with a core hole in r²SCAN, then LAK, then HSE06, in VASP, 3 runs (150 atoms): 2,596 to 3,306 s each on 16 vCPUs (AMD EPYC).", "LAK ground state, with core levels and field gradients, in VASP (150 atoms): 784 s on 16 vCPUs (AMD EPYC).", "HSE06 ground state, with core levels and field gradients, in VASP (150 atoms): 2,077 s on 16 vCPUs (AMD EPYC)."]}